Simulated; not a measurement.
{"series": "Loss of OMe from Sn(OMe)ₙMe₄₋ₙ as a radical, in the gas", "what_changes": "the number of OMe ligands, n", "about": "These values are gathered from the members' own records, and the series may have further members that aren't given here. A pair of members is compared in the methods that have both. The methods disagree on it if two put it in opposite orders, each by more than any stated margin, and it's otherwise too close to tell if one is within that margin. Signs are counted likewise. A percentage is null where the mean size is within the margin. Agreement between methods doesn't show that they're right.", "quantities": [{"quantity": "the reaction's enthalpy at 298 K, in kJ/mol", "methods_and_checks": ["Single points, in Gaussian bases, on PBE0-D3(BJ) structures, with shared vibrational and spin–orbit terms. CCSD(T) is in a triple-zeta basis, with MP2's correction to quadruple zeta. A member may never have been made. The check that follows covers only the members that are marked as within it. On 36 measured main-group bond enthalpies (nearly all to H, halogens or alkyls, and none of them to Ga or In), ωB97M-V is off by a mean of 10 kJ/mol (3.1%), and passes the marks that were set beforehand."], "members": [{"member": "SnMe3(OMe)", "ωB97M-V": 337.1, "PBE0-D3(BJ)": 321.1, "r²SCAN-D4": 316.3, "ωB97M(2)": 347.0, "CCSD(T)": 349.4}, {"member": "SnMe2(OMe)2", "ωB97M-V": 332.8, "PBE0-D3(BJ)": 315.1, "r²SCAN-D4": 308.6, "ωB97M(2)": 343.5, "CCSD(T)": 346.7}, {"member": "SnMe(OMe)3", "ωB97M-V": 319.2, "PBE0-D3(BJ)": 299.4, "r²SCAN-D4": 290.5, "ωB97M(2)": 329.8, "CCSD(T)": 334.4}, {"member": "Sn(OMe)4", "ωB97M-V": 297.2, "PBE0-D3(BJ)": 276.5, "r²SCAN-D4": 265.0, "ωB97M(2)": 309.4, "CCSD(T)": 315.8}], "agreement": {"margin": 4.0, "all methods": {"on_each_member's_sign": {"agree": 4, "disagree": 0}, "on_each_pair's_order": {"agree": 5, "disagree": 0, "too_close_to_tell": 1}}, "PBE0-D3(BJ) against ωB97M-V": {"on_each_member's_sign": {"agree": 4, "disagree": 0}, "on_each_pair's_order": {"agree": 6, "disagree": 0}, "mean_difference": -18.5, "mean_absolute_difference_as_percent_of_the_mean_size": 5.8, "mean_absolute_difference_in_changes_between_members_as_percent_of_their_mean_size": 12.2}, "r²SCAN-D4 against ωB97M-V": {"on_each_member's_sign": {"agree": 4, "disagree": 0}, "on_each_pair's_order": {"agree": 6, "disagree": 0}, "mean_difference": -26.5, "mean_absolute_difference_as_percent_of_the_mean_size": 8.2, "mean_absolute_difference_in_changes_between_members_as_percent_of_their_mean_size": 29.0}, "ωB97M(2) against ωB97M-V": {"on_each_member's_sign": {"agree": 4, "disagree": 0}, "on_each_pair's_order": {"agree": 5, "disagree": 0, "too_close_to_tell": 1}, "mean_difference": 10.8, "mean_absolute_difference_as_percent_of_the_mean_size": 3.4, "mean_absolute_difference_in_changes_between_members_as_percent_of_their_mean_size": 5.3}, "CCSD(T) against ωB97M-V": {"on_each_member's_sign": {"agree": 4, "disagree": 0}, "on_each_pair's_order": {"agree": 5, "disagree": 0, "too_close_to_tell": 1}, "mean_difference": 15.0, "mean_absolute_difference_as_percent_of_the_mean_size": 4.7, "mean_absolute_difference_in_changes_between_members_as_percent_of_their_mean_size": 15.2}}}, {"quantity": "the length of the bond that breaks, in Å", "methods_and_checks": ["Relaxed in PBE0-D3(BJ), in the DFT code. On 33 measured gas-phase bond lengths, PBE0-D3(BJ) is off by a mean of 0.009 Å (0.5%), and passes the marks that were set beforehand."], "members": [{"member": "SnMe3(OMe)", "PBE0-D3(BJ)": 1.986}, {"member": "SnMe2(OMe)2", "PBE0-D3(BJ)": 1.974}, {"member": "SnMe(OMe)3", "PBE0-D3(BJ)": 1.961}, {"member": "Sn(OMe)4", "PBE0-D3(BJ)": 1.945}]}]}